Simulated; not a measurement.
{"formula": "AgCuCd2F8", "space_group": "P-1", "property": "band gap", "method": {"name": "HSE06, without phonons or spin–orbit coupling", "program": "dft", "known_error": "In our tests on 44 magnetic insulators of 3d metals, HSE06 missed the measured gap, mostly an edge of absorption, by 0.7 eV on average, and was usually too wide."}, "notes": ["The least direct gap is taken within one spin.", "Excitations within a partly filled d shell can absorb light far below this gap.", "Coordinates of k are in the reciprocal axes of the conventional cell.", "The remaining notes are on the crystal's structure and ground state.", "r²SCAN can choose the wrong magnetic order, or give one to a crystal that really has none."], "values": {"band_gap_eV": 3.04, "gap_type": "between opposite spins", "valence_top_at": "zone-boundary point k = (0, 0.5, 0)", "conduction_bottom_at": "zone-boundary point k = (0.5, 0.5, 0.5)", "least_direct_gap_eV": 3.36, "least_direct_gap_at": "Γ", "sizes_of_the_largest_moments_within_atomic_spheres_μB": {"Cu": 0.81, "Ag": 0.63}}, "structure": {"cell": {"a": 3.854, "b": 5.303, "c": 7.715, "alpha": 82.69, "beta": 88.85, "gamma": 82.52}, "sites": [["Ag", "1a", 0, 0, 0], ["Cu", "1b", 0, 0, 0.5], ["Cd", "2i", 0.4961, 0.4883, 0.2564], ["F", "2i", 0.053, 0.2728, 0.7765], ["F", "2i", 0.0587, 0.2202, 0.292], ["F", "2i", 0.4117, 0.7614, 0.4723], ["F", "2i", 0.4526, 0.7466, 0.9726]], "relaxed_in": "r²SCAN", "starting_structure": "a calculated one from the Alexandria database"}, "ground_state": {"method": "r²SCAN", "program": "dft", "energy_above_hull_meV_per_atom": 32, "band_gap_eV": 1.09, "magnetic_order": "ferrimagnetic"}, "notes_on_the_results": {"notes": ["The valence top is in the spin of the positive moments, and the conduction bottom in the other."]}, "run_times": {"this_property": ["HSE06 single point with band energies (12 atoms, 64 k-points, bands at 1 k-point, spin-polarised): 72 s on 16 vCPUs (Intel Xeon)."]}}